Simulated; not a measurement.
{"material": "amorphous LaAlO₃", "defect": "Y in place of La", "method": "These results are calculated by density functional theory, in the hybrid HSE06 unless a key names another functional. The film is modelled by 6 periodic cells, with no surface, which were chosen from 8 for a low energy and a wide gap. First the learned potential PET-MAD-S 1.6 quenched them from the melt at about 60 K/ps, with springs to keep hot anions from pairing. r²SCAN then aged each by keeping whichever of over 100 local disturbances lowered it, and r²SCAN+rVV10 relaxed it to zero stress. Plain r²SCAN then relaxed its atoms once more. Each site is a random La atom of a cell. The film only relaxes about the defect, and isn't melted or annealed with it, so an impurity that was there during growth may be bonded otherwise. Our plane-wave PAW DFT code relaxed each charge at fixed volume and spin, first in r²SCAN (500 eV) from distorted starts and from the neighbouring charges' structures, and then in HSE06 (450 eV) from the best of those, at the k-point (¼, ¼, ¼), with Γ too for the band edges. Spin–orbit coupling and zero-point motion are left out. Charged cells have Kumagai and Oba's correction, and vertical levels that of Gake et al., both in our own code, with the film's dielectric constants from perturbation theory in r²SCAN, at Γ in one to three of its cells.", "known_error": "In our tests, mostly on vacancies, H and main-group guests in oxides and nitrides, a site's thermodynamic level in HSE06 moved by 0.05 eV in VASP at the same structures (root mean square), by 0.2 in a cell four times as large, and by 0.2 with 60% more starts, which moved a mean of six sites by 0.1. Most hardly moved, and a few by 1 eV or more. Those starts moved HSE06's vertical levels by 0.4 eV, and formation energies in both HSE06 and r²SCAN by 0.2, apart from two sites in Si₃N₄. Where we compared them, HSE06's gaps of such cells lay from about 1.5 eV under measured ones (SiO₂ and AlN) to about 1 over (Nb₂O₅), so whether a level near an edge is in a real film's gap isn't settled.", "check_against_measurements": "In HSE06, eleven vertical levels in amorphous oxides were 0.9 eV from measured absorption, photoemission and detrapping energies (root mean square), which misses our bar of 0.6, though an absorption also has the attraction that these leave out. The error in a change was 1.2 eV, against 2.1 for predicting none. HSE06's thermodynamic levels in two silicate glasses failed against redox potentials in melts: under 80% of pairs were in order, and changes were worse than predicting none. A melt compensates each charge and these cells don't, and the errors follow the defect's charge, by about 1 eV for each unit.", "definitions": "A level is the Fermi level at which two relaxed charges are equal in energy, whatever barrier lies between them. A vertical level keeps the atoms of its first charge, and has no attraction between electron and hole. Each method's edges are its own highest filled and lowest empty levels of the same cell with nothing added. They can be tail states, and they and the film's own traps can lie on the miscoordinated atoms that a fast quench leaves. U is the level at which a charge gains an electron less that at which it loses one. It is given only at sites where every carrier is on or beside the defect, and the spin on the Y changes in both steps with no bond between anions made or broken, so its mean needn't be the difference of the mean levels. A carrier counts as spread if under about half of it lies in a sphere of 15 atoms' volume. So small a cell can't hold a shallow, hydrogen-like state. A state with no unpaired electron is spin-restricted. Each method has its own state of each charge, which is the lowest that it found, except that one with a spread carrier has to be 0.7 eV lower to count, and one with a carrier trapped elsewhere 0.5 eV. Charges that weren't tried can be lower, as the film itself can trap further carriers. A bond is any contact within 0.45 Å of the covalent radii's sum that no third atom bridges at over 80°. Formation energies have the Fermi level at the method's own valence edge, and exchange atoms with hcp Y and double hcp La. They leave out what the glass itself gained, where undoing the defect shows a gain. If the Y held all the change, its formal valence would be the charge plus 3. An atom's spin or share is that in its Voronoi cell.", "charges_tried": ["+1", "0", "−1"], "site": "6 of 6", "place_angstrom": [10.47, 3.39, 11.4], "bonds_of_the_La_that_was_there_in_r2scan": "O at 2.32, O at 2.36, O at 2.40, O at 2.44, O at 2.46, O at 2.74 Å", "the_host_cells_atoms_by_number_of_bonds_in_r2scan": {"Al": {"4": 16, "5": 5}, "La": {"6": 9, "7": 7, "8": 5}, "O": {"3": 21, "4": 41, "5": 1}}, "structure_before_relaxing_made_from_the_r2scan_host": {"lattice_angstrom": [[11.279, -0.109, -0.594], [-0.114, 11.239, 0.121], [-0.589, 0.108, 11.997]], "positions_angstrom": {"Al1": [9.94, 8.57, 10.46], "Al2": [1.31, 3.86, 5.98], "Al3": [10.45, 3.43, 3.3], "Al4": [5.85, 9.24, 1.19], "Al5": [0.14, 8.69, 5.21], "Al6": [9.59, 3.07, 6.33], "Al7": [3.1, 6.09, 8.29], "Al8": [7.46, 5.96, 12.18], "Al9": [9.51, 1.26, 1.74], "Al10": [6.97, 2.63, 9.95], "Al11": [7.73, 1.95, 4.01], "Al12": [1.02, 6.56, 10.64], "Al13": [4.09, 8.03, -1.28], "Al14": [3.2, 5.83, 5.51], "Al15": [5.57, 4.39, 4.13], "Al16": [6.9, 6.48, 2.33], "Al17": [8.65, 10.23, 0.07], "Al18": [3.39, 0.26, 1.31], "Al19": [0.38, 6.06, 7.49], "Al20": [2.9, 1.43, 7.67], "Al21": [5.07, 5.32, 10.15], "La22": [3.29, 6.24, 1.86], "La23": [3.0, 9.24, 7.44], "La24": [2.47, 3.36, 10.62], "La25": [6.49, 8.39, 9.4], "La26": [5.67, 3.47, 7.23], "La27": [9.36, 8.52, 7.25], "La28": [5.06, 0.09, 10.19], "La29": [9.08, 5.77, 5.07], "La30": [-0.38, 6.76, 2.0], "La31": [3.41, 9.26, 3.7], "La32": [6.19, -0.03, 6.46], "La33": [8.96, 0.56, 8.91], "La34": [5.91, 2.95, 1.12], "La35": [8.55, 9.72, 3.63], "La36": [0.28, 0.66, 5.88], "La37": [0.44, 10.24, 2.09], "La38": [1.14, 11.13, 10.22], "La39": [2.35, 2.95, 2.93], "La40": [5.87, 7.34, 5.69], "La41": [8.49, 5.42, 9.06], "O42": [10.05, 6.24, 7.57], "O43": [7.8, 10.11, 7.71], "O44": [4.28, 4.52, 11.52], "O45": [10.02, 9.05, 0.05], "O46": [1.57, 4.68, 1.62], "O47": [5.45, 8.87, -0.49], "O48": [0.56, 2.77, 4.67], "O49": [4.42, 1.54, 6.82], "O50": [6.34, 4.17, 9.41], "O51": [10.55, 2.68, 1.72], "O52": [10.29, 0.15, 2.89], "O53": [5.69, 7.78, 2.22], "O54": [6.78, 5.72, 3.92], "O55": [6.08, 1.93, 11.24], "O56": [4.24, 6.98, 9.54], "O57": [7.68, 0.33, 4.65], "O58": [6.68, 1.51, 8.58], "O59": [2.32, 4.55, 4.65], "O60": [10.34, 9.75, 5.46], "O61": [2.46, 0.36, 2.83], "O62": [4.8, 9.48, 5.58], "O63": [2.11, 10.65, 0.44], "O64": [2.74, 9.44, 9.84], "O65": [7.03, 6.85, 7.61], "O66": [8.15, 7.94, 5.11], "O67": [3.2, 1.43, 9.42], "O68": [1.76, 11.21, 7.68], "O69": [3.74, 1.91, 0.81], "O70": [6.9, 5.05, 1.28], "O71": [7.93, 1.84, 2.27], "O72": [5.0, 10.03, 8.38], "O73": [-0.17, 7.5, 11.46], "O74": [1.76, 8.05, 2.31], "O75": [3.71, 7.02, 6.89], "O76": [9.73, 0.44, 0.22], "O77": [6.35, 2.88, 4.53], "O78": [10.95, 4.28, 6.1], "O79": [9.6, 5.23, -0.3], "O80": [10.29, 5.15, 3.21], "O81": [9.19, 2.9, 4.52], "O82": [7.48, 9.91, 1.35], "O83": [4.47, 4.18, 2.79], "O84": [6.51, 6.32, 10.75], "O85": [10.36, 9.87, 9.31], "O86": [1.48, 6.78, 8.87], "O87": [7.29, 10.44, 10.52], "O88": [0.49, 1.96, 10.84], "O89": [10.61, 8.47, 3.05], "O90": [1.66, 9.57, 5.23], "O91": [8.7, 2.83, 9.94], "O92": [10.01, 1.5, 6.92], "O93": [2.48, 7.03, 11.57], "O94": [4.65, 10.42, 1.75], "O95": [8.7, 7.77, 9.56], "O96": [3.88, 4.6, 8.82], "O97": [0.07, 7.25, 6.17], "O98": [4.83, 4.97, 5.63], "O99": [0.63, 4.86, 10.64], "O100": [8.22, 4.0, 6.88], "O101": [8.39, 7.03, 1.53], "O102": [3.68, 6.97, 4.21], "O103": [1.99, 5.31, 6.94], "O104": [1.78, 2.51, 6.96], "Y105": [10.47, 3.39, 11.4]}}, "gap_in_hse06_ev": 5.2, "gap_in_r2scan_ev": 4.15, "levels": [{"charges": "+1/0", "above_valence_edge_in_hse06_ev": 0.91, "below_conduction_edge_in_hse06_ev": 4.3, "above_valence_edge_in_r2scan_ev": 0.13, "notes_on_hse06": ["Here the spin changes on the atoms beside the Y, and hardly on the Y itself."]}, {"charges": "0/−1", "above_valence_edge_in_hse06_ev": 4.99, "below_conduction_edge_in_hse06_ev": 0.21, "above_valence_edge_in_r2scan_ev": 4.17}], "vertical_levels": [{"from_charge": "+1", "to_charge": "0", "above_valence_edge_in_hse06_ev": 2.47, "below_conduction_edge_in_hse06_ev": 2.73}], "states_in_hse06": [{"charge": "+1", "unpaired_electrons": 1, "carriers": "on or beside the defect", "lowest_of_the_charges_tried_at_fermi_levels": "below 0.91 eV", "formation_energy_in_r2scan_ev": -0.39, "correction_included_in_hse06_ev": 0.05, "bonds_of_the_added_Y": "O at 2.20, O at 2.23, O at 2.29, O at 2.29, O at 2.42, O at 2.46 Å", "atoms_with_most_spin": [{"atom": "O88", "spin": 0.92, "from_the_added_atom_angstrom": 2.4, "bonds": "Y at 2.42, La at 2.63, La at 2.67 Å"}], "other_minima": [{"uncorrected_energy_over_this_in_hse06_ev": 0.3, "unpaired_electrons": 1}], "unpaired_electrons_tried_in_either_method": [1], "starts": {"HSE06": 3, "r²SCAN": 9}, "largest_force_ev_per_angstrom": 0.026, "relaxed_positions_of_atoms_that_moved_over_0.15_angstrom": {"La38": [1.19, 10.98, 10.12], "O46": [1.55, 4.54, 1.53], "O49": [4.48, 1.53, 6.97], "O53": [5.59, 7.68, 2.09], "O63": [1.99, 10.83, 0.37], "O64": [2.61, 9.26, 9.77], "O76": [9.73, 0.3, 0.32], "O86": [1.47, 6.61, 8.9], "O88": [0.31, 1.93, 11.05], "O91": [8.8, 2.9, 10.11], "O99": [0.53, 4.75, 10.7], "Y105": [10.42, 3.64, 11.54]}}, {"charge": "0", "unpaired_electrons": 0, "lowest_of_the_charges_tried_at_fermi_levels": "above 0.91 eV and below 4.99 eV", "formation_energy_in_r2scan_ev": -0.26, "bonds_of_the_added_Y": "O at 2.22, O at 2.25, O at 2.27, O at 2.33, O at 2.35, O at 2.54 Å", "unpaired_electrons_tried_in_either_method": [0], "starts": {"HSE06": 1, "r²SCAN": 9}, "largest_force_ev_per_angstrom": 0.021, "relaxed_positions_of_atoms_that_moved_over_0.15_angstrom": {"La24": [2.38, 3.4, 10.78], "O46": [1.7, 4.42, 1.42], "O53": [5.62, 7.62, 2.07], "O76": [9.72, 0.31, 0.33], "O88": [0.47, 2.02, 11.09], "O94": [4.6, 10.3, 1.83], "O99": [0.48, 4.85, 10.65]}}, {"charge": "−1", "unpaired_electrons": 1, "carriers": "on or beside the defect", "lowest_of_the_charges_tried_at_fermi_levels": "above 4.99 eV", "formation_energy_in_r2scan_ev": 3.9, "correction_included_in_hse06_ev": 0.16, "bonds_of_the_added_Y": "O at 2.22, O at 2.24, O at 2.33, O at 2.36, O at 2.37 Å", "atoms_with_most_spin": [{"atom": "La39", "spin": 0.26, "from_the_added_atom_angstrom": 3.8, "bonds": "O at 2.39, O at 2.40, O at 2.48, O at 2.50, O at 2.67, O at 2.85, O at 3.14 Å"}, {"atom": "Y105", "spin": 0.23}, {"atom": "La24", "spin": 0.14, "from_the_added_atom_angstrom": 3.5, "bonds": "O at 2.29, O at 2.37, O at 2.37, O at 2.53, O at 2.79, O at 2.85 Å"}], "unpaired_electrons_tried_in_either_method": [1], "starts": {"HSE06": 1, "r²SCAN": 9}, "largest_force_ev_per_angstrom": 0.025, "relaxed_positions_of_atoms_that_moved_over_0.15_angstrom": {"La22": [3.27, 6.37, 1.96], "La24": [2.42, 3.28, 10.79], "La33": [9.14, 0.68, 9.01], "La39": [2.27, 3.03, 2.8], "O46": [1.43, 5.06, 1.84], "O64": [2.66, 9.31, 9.78], "O74": [1.83, 8.24, 2.36], "O86": [1.44, 6.58, 8.95], "O88": [0.02, 1.77, 10.62], "O99": [0.56, 4.75, 10.83]}}]}